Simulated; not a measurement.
{"film": "amorphous Ga₂O₃", "defect": "an oxygen vacancy", "method": "Plane-wave PAW DFT in VASP 6.6.1, with the potentials In_d, Ga_d_GW, Zn, O and H, at 450 eV, in a periodic amorphous cell of about 72 metal atoms, made self-consistent at the one k-point (¼, ¼, ¼). Each run begins with a rough one in PBEsol, which in a charged cell gives a BRMIX warning, as it starts from neutral atoms. Every run is a single point at a structure that r²SCAN relaxed in our DFT code, in a cell that a learned potential had quenched. A defect's structure is a minimum from a search about one site. It needn't be the lowest there, nor its charge the stable one. The cell has one defect for about 100 O, and a uniform background cancels any charge. Its O are matched to the perfect film's by the least movement, which also names any vacant site, and a distance from the defect is from the nearest of that site and its H. r²SCAN and LAK are meta-GGAs, and HSE06 is a screened hybrid. A shift is a core electron's binding energy, as XPS sees it, less its element's mean in the perfect cell. An initial-state shift has no hole, and is that of the depth of r²SCAN's 1s level, for the metals too. A shift with the hole comes from the cost in total energy of taking an electron from one atom's O 1s, In 3d, Ga 2p or Zn 2p shell and out of the cell, while the valence electrons relax, without spin, and the atoms and the other core electrons are held. That cost less the 1s level's depth is set against its mean over eight O, or two atoms of that metal, drawn at random from the perfect cell, and the difference is added to the initial-state shift. A defect's cell is aligned with the perfect one on the levels of the half of the atoms that lie furthest from the defect. The atoms described are any hydroxyl's O, the nearest metal to any H on metal and, where electrons are trapped, the nearby metal or pair of metals whose spheres gain most s electrons in r²SCAN. Beside an H, those must also match the metals that hold the electrons in our DFT code. If that leaves no O or no metal, the most changed one is added, which is that within 4 Å whose 1s level the defect moves most, up or down. In, Ga and Zn count as bonded to O within 2.65, 2.35 and 2.5 Å, and to H within 2.45, 2.2 and 2.25, and H to O within 1.3.", "film's_making": "The film is modelled by 8 cubic, periodic and stoichiometric cells of 180 atoms, with no surface and no hydrogen of their own. A learned potential cooled each from a melt, at 10 K/ps from 1,900 to 700 K, at no pressure. r²SCAN relaxed the cells to zero pressure, though a cube keeps a shear stress of about 1 GPa, and aged them: it put a vacancy (neutral, and +2) or a proton at each O, or a hydride beside each metal atom, relaxed, undid that and relaxed again, and kept any form that was over 0.04 eV lower with no O–O or metal–metal bond. A wider search can still find lower ones. A sputtered or ALD film isn't made so, and its structure may differ.", "known_errors": "An initial-state shift can have the wrong sign beside a defect: in our first 450 or so defects, r²SCAN's hole added 0.4 to 1.0 eV at a hydroxyl, and took 0.3 to 1.0 eV from a metal with trapped electrons, 0.2 ± 0.1 from a hydride's metal and 0.1 ± 0.2 from an O beside a vacancy. Beside a charged defect that was alone, with no free carriers, the shifts would be roughly 0.2 eV higher for each positive charge and lower for each negative one, which can be 100% of them, and that isn't added. The few drawn atoms leave the zero of the shifts with a hole unsure by about 0.04 eV, or 8% of a shift of 0.5 eV. In five defects' cells, a cutoff of 600 eV or four k-points moved r²SCAN's shifts by at most 0.01 eV, or 2% of their mean size. Between gases, such shifts were within about 5% of those of PySCF with all electrons, though each metal had only two or three gases. No larger cell was tried, and no second code has repeated a film.", "lab_check": "Against hydroxyls' measured O 1s shifts in eight crystalline hydroxides and oxyhydroxides, r²SCAN's were 14% (0.16 eV) off on average, mostly too small, which passes our bar of 25%. LAK's and HSE06's were 12% off. In amorphous InGaZnO₄, ZnGa₂O₄ and ZnAl₂O₄, seven separations of O 1s from a metal's line, less the same in that metal's own oxide, were 92% (0.23 eV) off in r²SCAN, which misses that bar, though the sources themselves scatter by 0.1 to 0.3 eV. The shifts of metal–metal bonds in GaSe and InSe had the right sign and were 33% too small, but are too few for a test. No shift at a vacancy or a hydride was checked.", "series": "XPS shifts: oxygen vacancies in amorphous Ga₂O₃", "cell": {"name": "cell 6, site 144", "atoms_with_no_defect": "Ga72 O108", "side_Å": 12.91, "film's_density_g/cm³": 5.26}, "charge": "+2", "metals_about_the_vacant_site_in_the_perfect_film": "Ga3", "atoms_within_4_Å_of_the_defect_or_described_below,_by_their_numbers_in_this_cell,_xyz_in_Å": "the vacant site: 0.00 0.00 0.00; Ga 8: -0.70 -1.13 0.80; O 113: -1.27 -0.59 -0.92; O 166: 1.10 -0.89 0.92; Ga 37: -0.01 0.37 -1.99; Ga 17: 1.93 0.67 0.50; O 89: 1.55 0.99 -1.26; O 128: -1.83 -0.44 2.03; O 77: 1.28 1.95 1.75; O 121: -0.66 3.07 -0.34; O 79: -1.01 -2.99 1.14; O 170: -0.28 -0.94 -3.26; O 176: 0.86 -2.99 -1.51; O 160: -0.75 1.88 -2.81; Ga 0: 0.18 3.34 1.27; Ga 44: -2.14 -1.29 -2.60; O 147: 3.61 0.33 1.16; O 93: -3.78 0.93 -0.10; Ga 47: -0.20 -3.88 -0.29; Ga 9: 1.28 1.28 3.50", "about_this_form": ["A wider search in r²SCAN has since found a lower form at this site and charge.", "The perfect film here is a lower form of the cell, to which the search for this defect led, though the drawn atoms are the first form's.", "The film doesn't go back once this defect is undone, so its changes include a lasting rearrangement."], "atoms": [{"line": "O 1s of atom 113", "is": "the most changed O within 4 Å", "neighbours_(and_how_many_O_each_metal_has)": "Ga at 1.89 Å (4 O), Ga at 1.91 Å (4 O), Ga at 2.01 Å (5 O)", "from_the_defect_Å": 1.68, "in_the_perfect_film": "Ga at 1.82 Å (4 O), Ga at 1.86 Å (5 O), Ga at 2.16 Å (5 O)", "moved_from_there_Å": 1.44, "initial-state_shift_in_r²SCAN_eV": 0.22, "of_which_the_change_from_the_perfect_film_eV": 0.78, "shift_with_the_hole_eV": {"r²SCAN": 0.07, "LAK": 0.1, "HSE06": 0.08}}, {"line": "Ga 2p of atom 44", "is": "the most changed metal within 4 Å", "neighbours": "O at 1.86, 1.89, 1.93, 2.00 and 2.01 Å; nearest metal Ga at 2.76 Å", "from_the_defect_Å": 3.6, "in_the_perfect_film": "O at 1.86, 1.87, 1.89, 1.97 and 2.04 Å; nearest metal Ga at 2.91 Å", "moved_from_there_Å": 0.23, "initial-state_shift_in_r²SCAN_eV": 0.12, "of_which_the_change_from_the_perfect_film_eV": 0.38, "shift_with_the_hole_eV": {"r²SCAN": 0.14, "LAK": 0.15, "HSE06": 0.17}}], "other_atoms_within_4_Å": {"columns": "the atom (and its neighbours), its distance from the defect in Å, its initial-state shift in r²SCAN, and the change in that from the perfect film, in eV", "rows": ["Ga 8 (4 O) 1.55 -0.01 0.27", "O 166 (Ga2, was Ga3) 1.68 -0.40 -0.41", "Ga 37 (4 O) 2.03 0.20 0.28", "Ga 17 (4 O, was 5 O) 2.10 0.10 -0.05", "O 89 (Ga3) 2.23 0.62 0.70", "O 128 (Ga3) 2.77 0.00 0.26", "O 77 (Ga3) 2.92 0.95 -0.09", "O 121 (Ga3) 3.16 -0.03 -0.13", "O 79 (Ga3) 3.36 0.84 -0.02", "O 170 (Ga3) 3.40 -0.50 -0.16", "O 176 (Ga3) 3.46 0.74 -0.03", "O 160 (Ga3) 3.46 0.36 -0.14", "Ga 0 (4 O) 3.58 0.20 -0.22", "O 147 (Ga3) 3.81 0.41 0.65", "O 93 (Ga3) 3.90 -0.22 0.25", "Ga 47 (4 O) 3.90 0.57 0.01", "Ga 9 (4 O) 3.94 0.13 -0.17"]}, "initial-state_shifts_in_r²SCAN_of_the_cell's_107_O": {"mean_change_from_the_perfect_film_of_the_12_within_4_Å_eV": 0.14, "greatest_eV": {"here": 1.29, "at_the_same_sites_in_the_perfect_film": 1.38}, "number_over_+0.8_eV": {"here": 3, "at_the_same_sites_in_the_perfect_film": 3}}, "rough_addition_to_the_shifts_beside_the_defect_if_it_were_alone,_with_no_background_or_free_carriers,_as_a_point_charge_in_the_film's_calculated_static_permittivity_eV": 0.47, "mean_seconds_for_one_hole_on_16_vCPUs,_with_the_last_two_starting_from_r²SCAN's_orbitals": {"the start in PBEsol": 364, "r²SCAN": 426, "LAK": 440, "HSE06": 2755}, "run_times": ["r²SCAN ground state, with core levels and field gradients, in VASP, 2 runs (179 to 180 atoms): 417 to 766 s each on 16 vCPUs (AMD EPYC).", "single points with a core hole in r²SCAN, then LAK, then HSE06, in VASP, 2 runs (179 atoms): 2,632 to 5,340 s each on 16 vCPUs (AMD EPYC, Intel Xeon).", "LAK ground state, with core levels and field gradients, in VASP (179 atoms): 720 s on 16 vCPUs (AMD EPYC).", "HSE06 ground state, with core levels and field gradients, in VASP (179 atoms): 3,098 s on 16 vCPUs (AMD EPYC)."]}